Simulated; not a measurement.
{"formula": "PbCdGe2Cl8", "space_group": "P-1", "property": "band gap", "method": {"name": "HSE06, without phonons or spin–orbit coupling, but for the values that name the coupling", "program": "dft", "known_error": "In our tests on ten halides of Tl or Pb, HSE06 without spin–orbit coupling missed the measured gap by 0.3 eV on average, either way."}, "notes": ["HSE06's band edges were sought on its k-mesh, at points where the ground state's bands lie at or near their edges, and where its own levels pointed to a narrower gap. So a place that symmetry doesn't fix is usually taken from those bands, and is only rough.", "The change that spin–orbit coupling makes to the gap is from HSE06 made self-consistent with it.", "In our tests on five halides of Tl or Pb, HSE06's gap with the coupling was 0.4 to 1.0 eV narrower than the measured one.", "Coordinates of k are in the reciprocal axes of the conventional cell."], "values": {"band_gap_eV": 3.86, "gap_type": "indirect", "valence_top_at": "near k = (0.18, −0.11, 0.46)", "conduction_bottom_at": "near k = (0.29, −0.24, 0.41)", "least_direct_gap_eV": 3.92, "least_direct_gap_at": "near k = (0.29, −0.18, 0.42)", "band_gap_with_spin_orbit_eV": 3.64, "least_direct_gap_with_spin_orbit_eV": 3.73}, "structure": {"cell": {"a": 5.946, "b": 6.667, "c": 8.336, "alpha": 89.13, "beta": 90.58, "gamma": 88.18}, "sites": [["Pb", "1a", 0, 0, 0], ["Cd", "1b", 0, 0, 0.5], ["Ge", "2i", 0.4841, 0.4537, 0.2616], ["Cl", "2i", 0.2122, 0.8163, 0.278], ["Cl", "2i", 0.2425, 0.3313, 0.4598], ["Cl", "2i", 0.287, 0.8794, 0.7356], ["Cl", "2i", 0.2615, 0.3544, 0.0403]], "relaxed_in": "r²SCAN+rVV10", "starting_structure": "a calculated one from the Alexandria database"}, "ground_state": {"method": "r²SCAN+rVV10", "program": "dft", "energy_above_hull_meV_per_atom": 57, "band_gap_eV": 3.27, "band_gap_with_spin_orbit_eV": 3.08, "magnetic_order": "none"}, "notes_on_the_results": {"notes": ["At their nearest, the two edges' k-points lie 0.17 Å⁻¹ apart."]}, "run_times": {"this_property": ["HSE06 single point with band energies, 2 runs (12 atoms): 12 s (12 k-points, bands at 3 k-points) and 28 s (18 k-points, bands at 9 k-points) on 16 vCPUs (Intel Xeon).", "HSE06+SOC single point with band energies (12 atoms, 12 k-points, bands at 3 k-points): 1.8 min on 16 vCPUs (Intel Xeon).", "Together these used 39 vCPU-minutes."]}}